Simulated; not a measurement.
{"formula": "Ac2PtZn3", "space_group": "Pmm2", "property": "plasma frequency and Fermi velocity", "method": {"name": "r²SCAN", "program": "The DFT code and BoltzTraP2 26.3.1", "known_error": "In our tests on 28 metals, its plasma frequencies missed the measured ones by 13% in the median and were mostly too high, most of all in the magnets Fe and FeSn, at 1.7 and 2.6 times the measured."}, "notes": ["BoltzTraP2 interpolated the bands from 234 irreducible k-points. The sums over the Fermi surface are at 300 K, without spin–orbit coupling. The plasma frequency is Drude's, unscreened. All electrons are taken to have one mean free path λ, which isn't calculated. Correlations that make electrons heavier are left out."], "structure": {"cell": {"a": 4.165, "b": 4.526, "c": 7.874}, "sites": [["Ac", "1a", 0, 0, 0], ["Ac", "1b", 0, 0.5, 0.4682], ["Pt", "1c", 0.5, 0, 0.3179], ["Zn", "1c", 0.5, 0, 0.6545], ["Zn", "1d", 0.5, 0.5, 0.1444], ["Zn", "1d", 0.5, 0.5, 0.8125]], "relaxed_in": "r²SCAN", "starting_structure": "a calculated one from the Alexandria database"}, "values": {"plasma_frequency_eV": 3.66, "rms_fermi_velocity_1e5_m_per_s": 4.39, "resistivity_times_mean_free_path_1e-16_ohm_m2": 18.1, "lowest_plasma_frequency_eV": 3.16, "highest_plasma_frequency_eV": 4.0, "resistivity_times_mean_free_path_along_best_axis_1e-16_ohm_m2": 14.7, "resistivity_times_mean_free_path_along_worst_axis_1e-16_ohm_m2": 23.4}, "ground_state": {"method": "r²SCAN", "program": "dft", "energy_above_hull_meV_per_atom": 8, "magnetic_order": "none"}, "notes_on_the_results": {"notes": ["The plasma frequency is 4.00 eV along a, 3.78 along c and 3.16 along b, with a root mean square of 3.66. On their own k-mesh, these sums have 0.66 states per eV and atom at the Fermi level.", "The resistivity times λ is 14.7 × 10⁻¹⁶ Ω m² along a, 18.2 along c and 23.4 along b, with a harmonic mean of 18.1."]}, "run_times": {"this_property": ["r²SCAN single point with band energies (6 atoms, 320 k-points, bands at 99 k-points): 67 s on 4 vCPUs (Intel Xeon).", "r²SCAN single point with band energies, 2 runs (6 atoms, 320 k-points): 15 s (bands at 234 k-points) and 31 s (bands at 320 k-points) on 16 vCPUs.", "BoltzTraP2, band interpolation and Boltzmann transport, 2 runs (6 atoms, 7 bands): 8 s (99 irreducible k-points) and 8 s (234 irreducible k-points) on 4 vCPUs (AMD EPYC).", "Together these used 18 vCPU-minutes."]}}